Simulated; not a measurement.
{"property": "core-level binding energies and their shifts (XPS)", "surface": "bare Cu(111)", "species": "Co(CO)3(NO) (tricarbonyl(nitrosyl)cobalt), adsorbed whole. Its Co is bonded to 3 Cu of the surface; its N is bonded to 2 Cu of the surface; 1 of its O is bonded to 1 Cu of the surface; 2 of its C are each bonded to 1 Cu of the surface.", "structure_from": "r²SCAN+rVV10 in our DFT code relaxed it, after a search with a learned potential. It's the lowest structure found in which the adsorbate stays whole, and its reactions, which may lead lower, weren't searched for. In that functional it lies at -1.11 eV from the clean slab and the free adsorbate.", "series": ["Core levels after adsorption of compounds of Co on bare Cu(111), changing the ligands", "Core levels after adsorption of Co(CO)3(NO) on the close-packed faces of bare metals, changing the metal", "Core levels after adsorption of Co(CO)3(NO) on the metals, nitrides and oxides that meet in selective deposition, changing the surface"], "slab": "The slab was cut from the bulk crystal, with 4 atomic layers. The lowest 2 are held at the bulk's places. Here its cell has 64 Cu, Co, 3 C, 4 O and N in all, on 0.88 nm², which makes 1.14 of the added species per nm².", "definition": "A binding energy is the energy that takes one electron out of that atom's core shell, with the other electrons relaxed and the nuclei held, as in the main line of an X-ray photoelectron spectrum (XPS). It counts from the Fermi level. For a shift from a gas, the clean face's work function is added. A shift is this line less the other, so that a positive one is a higher binding energy. Its initial-state part is the change in the depth of the shell's Kohn–Sham level without a hole, and its final-state part is the rest, which is negative where the hole is better screened. Satellites, multiplets and vibrations are left out.", "method": "Plane-wave PAW DFT in VASP 6.6.1, in r²SCAN, RPBE and PBEsol, all on that one structure, with a cutoff of 450 eV, real-space projectors, Gaussian smearing of 0.15 eV, a shifted 4×4 mesh, and the Coulomb kernel cut off across the vacuum. The PAW files are Cu, Co, C, O and N_GW. Each energy is the difference of two self-consistent total energies, with and without the hole (ΔSCF). The hole is spherical and has no spin, and the rest of the core is frozen. The runs have no spin. The electron goes to the Fermi level. Our own classical correction, for a charge and its mirror image with the calculated dipole, takes out the repulsion of the hole's periodic images. Charges are Bader's, from critic2, and count the hole's own. They're only a rough guide to a shift, since a hole makes its atom's basin swell, and the border between two atoms of one element moves easily. So a species' gain of Bader electrons overstates what the hole draws from the slab, most of all where its atom is bonded to the surface. A bond here is a distance within about 0.4 Å of the sum of two covalent radii.", "scale": "The calculation gives only differences, so each functional is made to match one measured line of each element, which no shift depends on: Co 2p3/2 at 778.06 eV from the Fermi level in CoTe₂ (as given by Shelke et al., 2025); O 1s at 539.9 eV in H2O gas (as given by Ozaki et al., 2016); N 1s at 405.52 eV in NH3 gas (as given by Jana and Herbert, 2023); C 1s at 290.84 eV in CH4 gas (as given by Wang and Chong, 2025); Cu 2p3/2 at 932.7 eV from the Fermi level in copper (as given by the X-Ray Data Booklet).", "known_errors": "Our lab check was on faces of metals, clean and with atoms or small molecules. r²SCAN missed 19 measured shifts of the substrate's own top atoms by 0.07 eV on average, or 20% of their mean size (RPBE by 0.06 eV and PBEsol by 0.06 eV), and by 0.1 at most, and had the right sign in 15 of the 15 of 0.2 eV or more. It missed 34 binding energies by 0.20 eV on average, or 0.05% (RPBE by 0.26 eV and PBEsol by 0.27 eV), and by 0.7 at most. In a change of those from one species or surface to another it missed by 0.29 eV, or 23% of the changes' mean size. That met our own marks. It had no case like this one, with such a species on this sort of substrate, so these values' errors may be larger. A transition metal's own line in a compound is less sure: r²SCAN missed 6 measured shifts of Ti, Cr, Fe and Co between gases by 0.45 eV on average, or 18% (HSE06 by 0.30 eV). The scale of Co is set in a metallic crystal, and carries over to other materials less well. On such scales r²SCAN's binding energies of gases were off from measurements by -0.1 to +0.1 eV for Sn, -1.2 to -0.3 eV for Ti, -1.1 to -0.3 eV for Cr, +0.3 to +0.4 eV for Fe and +0.2 to +0.9 eV for Co (at most 0.3%), and no other element was tested. A distance between such a line and another element's has that error too, and shifts between like compounds should be surer. On the molecules by which we chose the PAW files, r²SCAN's shifts differed on average from those of all-electron PySCF, whose whole core relaxes, by 0.04 eV for Co (5%; 2 molecules; 0.17 eV in the final-state part alone), 0.03 eV for O (2%; 8 molecules; 0.05 eV in the final-state part alone), 0.04 eV for N (1%; 8 molecules; 0.02 eV in the final-state part alone), 0.05 eV for C (1%; 10 molecules; 0.03 eV in the final-state part alone) and 0.09 eV for Cu (16%; 3 molecules; 0.10 eV in the final-state part alone). In tests on Al, Cu or Ru, a line moved by 0.02 eV on average and 0.07 at most with the holes twice as far apart, at the same coverage (6 holes, in PBEsol); by 0.01 eV on average and 0.02 at most with a finer k-mesh (6 holes, in PBEsol); by 0.04 eV on average and 0.14 at most with a cutoff of 600 eV and exact projectors (6 holes, in r²SCAN). At the top of a tall species the holes' distance moved one by 0.11 eV. No thicker slab of a metal was tested. No shift of a surface species from a free molecule was checked against measurements, and such a one also has the error of the face's vacuum level. The lines are for this coverage, and include the field of the species in the other cells. In three PBEsol tests outside metals, a quarter of the coverage moved a line by 0.14 to 0.37 eV, or 14 to 27% of the species' change to the vacuum level. A line also depends on its structure: bonds 0.02 Å shorter moved one molecule's Hf 4f by 0.22 eV.", "substrate": {"about": "Its own lines are of a hole in a supercell of 64 atoms of the bulk crystal, at the slab's calculated lattice. The scales' crystals have lattices of their own, so even a pure metal's line can differ a little from the one that sets its scale.", "binding_energy_eV": {"Cu 2p3/2": {"r²SCAN": 932.8, "RPBE": 932.81, "PBEsol": 932.81}}, "clean_face's_work_function_eV": {"r²SCAN": 4.85, "RPBE": 4.61, "PBEsol": 4.92}, "work_function_with_the_species_in_r²SCAN_eV": 5.26}, "lines": [{"line": "Co 2p3/2", "atom": "Co1", "which_is": "Co in Co(CO)3(NO), bonded to 3 C and N, and to 3 Cu of the surface", "atoms_like_it_with_itself": 1, "bond_lengths_ang": {"C": [1.77, 1.78, 1.81], "N": [1.91], "surface Cu": [2.48, 2.55, 2.59]}, "height_over_the_clean_face's_outermost_heavy_atom_ang": 2.1, "binding_energy_eV": {"r²SCAN": 779.6, "RPBE": 779.63, "PBEsol": 779.63}, "shifts": [{"from": "free Co(CO)3(NO)'s Co bonded to N and 3 C", "eV": {"r²SCAN": -3.31, "RPBE": -3.34, "PBEsol": -3.14}, "initial-state_part_in_r²SCAN_eV": -0.49, "final-state_part_in_r²SCAN_eV": -2.82}], "in_r²SCAN": {"bader_charge_without_and_with_the_hole_e": [0.56, 0.42], "species'_gain_of_bader_electrons_with_the_hole": 0.9, "correction_for_the_hole's_images_already_included_eV": -0.01}}, {"line": "O 1s", "atom": "O2", "which_is": "O in Co(CO)3(NO), bonded to N, and to Cu of the surface", "atoms_like_it_with_itself": 1, "bond_lengths_ang": {"N": [1.29], "surface Cu": [2.03]}, "height_over_the_clean_face's_outermost_heavy_atom_ang": 1.9, "binding_energy_eV": {"r²SCAN": 530.29, "RPBE": 530.38, "PBEsol": 530.55}, "shifts": [{"from": "free Co(CO)3(NO)'s O bonded to N", "eV": {"r²SCAN": -5.11, "RPBE": -5.13, "PBEsol": -4.92}, "initial-state_part_in_r²SCAN_eV": -1.82, "final-state_part_in_r²SCAN_eV": -3.29}], "in_r²SCAN": {"bader_charge_without_and_with_the_hole_e": [-0.57, -0.49], "species'_gain_of_bader_electrons_with_the_hole": 0.93, "correction_for_the_hole's_images_already_included_eV": 0.0}}, {"line": "N 1s", "atom": "N3", "which_is": "N in Co(CO)3(NO), bonded to O and Co, and to 2 Cu of the surface", "atoms_like_it_with_itself": 1, "bond_lengths_ang": {"O": [1.29], "Co": [1.91], "surface Cu": [1.96, 1.99]}, "height_over_the_clean_face's_outermost_heavy_atom_ang": 1.5, "binding_energy_eV": {"r²SCAN": 398.38, "RPBE": 398.47, "PBEsol": 398.74}, "shifts": [{"from": "free Co(CO)3(NO)'s N bonded to O and Co", "eV": {"r²SCAN": -5.28, "RPBE": -5.15, "PBEsol": -4.91}, "initial-state_part_in_r²SCAN_eV": -1.55, "final-state_part_in_r²SCAN_eV": -3.73}], "in_r²SCAN": {"bader_charge_without_and_with_the_hole_e": [-0.3, -0.6], "species'_gain_of_bader_electrons_with_the_hole": 1.1, "correction_for_the_hole's_images_already_included_eV": 0.0}}, {"line": "C 1s", "atom": "C4", "which_is": "C in Co(CO)3(NO), bonded to O and Co, and to Cu of the surface", "atoms_like_it_with_itself": 2, "bond_lengths_ang": {"O": [1.15], "Co": [1.78], "surface Cu": [2.46]}, "height_over_the_clean_face's_outermost_heavy_atom_ang": 2.5, "binding_energy_eV": {"r²SCAN": 286.11, "RPBE": 285.95, "PBEsol": 286.16}, "shifts": [{"from": "free Co(CO)3(NO)'s C bonded to O and Co", "eV": {"r²SCAN": -2.91, "RPBE": -2.95, "PBEsol": -2.77}, "initial-state_part_in_r²SCAN_eV": -0.03, "final-state_part_in_r²SCAN_eV": -2.88}], "in_r²SCAN": {"bader_charge_without_and_with_the_hole_e": [0.93, 0.31], "species'_gain_of_bader_electrons_with_the_hole": 0.9, "range_of_the_like_atoms'_initial-state_shifts_from_this_one_eV": [0.0, 0.12], "correction_for_the_hole's_images_already_included_eV": -0.01}}, {"line": "O 1s", "atom": "O5", "which_is": "O in Co(CO)3(NO), bonded to C", "atoms_like_it_with_itself": 3, "bond_lengths_ang": {"C": [1.15]}, "height_over_the_clean_face's_outermost_heavy_atom_ang": 3.0, "binding_energy_eV": {"r²SCAN": 532.36, "RPBE": 532.31, "PBEsol": 532.39}, "shifts": [{"from": "free Co(CO)3(NO)'s O bonded to C", "eV": {"r²SCAN": -2.88, "RPBE": -2.94, "PBEsol": -2.78}, "initial-state_part_in_r²SCAN_eV": -0.25, "final-state_part_in_r²SCAN_eV": -2.63}], "in_r²SCAN": {"bader_charge_without_and_with_the_hole_e": [-1.15, -0.73], "species'_gain_of_bader_electrons_with_the_hole": 0.81, "range_of_the_like_atoms'_initial-state_shifts_from_this_one_eV": [-0.14, 0.17], "correction_for_the_hole's_images_already_included_eV": -0.02}}, {"line": "C 1s", "atom": "C6", "which_is": "C in Co(CO)3(NO), bonded to O and Co", "atoms_like_it_with_itself": 1, "bond_lengths_ang": {"O": [1.14], "Co": [1.77]}, "height_over_the_clean_face's_outermost_heavy_atom_ang": 3.5, "binding_energy_eV": {"r²SCAN": 286.31, "RPBE": 286.11, "PBEsol": 286.31}, "shifts": [{"from": "free Co(CO)3(NO)'s C bonded to O and Co", "eV": {"r²SCAN": -2.71, "RPBE": -2.79, "PBEsol": -2.62}, "initial-state_part_in_r²SCAN_eV": -0.12, "final-state_part_in_r²SCAN_eV": -2.59}], "in_r²SCAN": {"bader_charge_without_and_with_the_hole_e": [1.04, 0.4], "species'_gain_of_bader_electrons_with_the_hole": 0.91, "correction_for_the_hole's_images_already_included_eV": -0.02}}, {"line": "Cu 2p3/2", "atom": "Cu7", "which_is": "surface Cu bonded to 9 Cu, and to N and Co of the species", "atoms_like_it_with_itself": 1, "bond_lengths_ang": {"Cu": "2.44 to 2.65", "species N": [1.99], "species Co": [2.48]}, "height_over_the_clean_face's_outermost_heavy_atom_ang": -0.1, "binding_energy_eV": {"r²SCAN": 932.97, "RPBE": 932.98, "PBEsol": 932.98}, "shifts": [{"from": "the substrate's own line", "eV": {"r²SCAN": 0.17, "RPBE": 0.17, "PBEsol": 0.17}, "initial-state_part_in_r²SCAN_eV": 0.34, "final-state_part_in_r²SCAN_eV": -0.17}], "in_r²SCAN": {"bader_charge_without_and_with_the_hole_e": [0.11, 0.58], "correction_for_the_hole's_images_already_included_eV": 0.0}}, {"line": "Cu 2p3/2", "atom": "Cu8", "which_is": "surface Cu bonded to 9 Cu, and to C and Co of the species", "atoms_like_it_with_itself": 2, "bond_lengths_ang": {"Cu": "2.46 to 2.65", "species C": [2.46], "species Co": [2.55]}, "height_over_the_clean_face's_outermost_heavy_atom_ang": 0.1, "binding_energy_eV": {"r²SCAN": 932.68, "RPBE": 932.68, "PBEsol": 932.68}, "shifts": [{"from": "the substrate's own line", "eV": {"r²SCAN": -0.13, "RPBE": -0.13, "PBEsol": -0.14}, "initial-state_part_in_r²SCAN_eV": -0.2, "final-state_part_in_r²SCAN_eV": 0.07}], "in_r²SCAN": {"bader_charge_without_and_with_the_hole_e": [0.06, 0.56], "range_of_the_like_atoms'_initial-state_shifts_from_this_one_eV": [0.0, 0.32], "correction_for_the_hole's_images_already_included_eV": 0.0}}, {"line": "Cu 2p3/2", "atom": "Cu9", "which_is": "surface Cu bonded to 9 Cu, and to N of the species", "atoms_like_it_with_itself": 1, "bond_lengths_ang": {"Cu": "2.49 to 2.64", "species N": [1.96]}, "height_over_the_clean_face's_outermost_heavy_atom_ang": 0.0, "binding_energy_eV": {"r²SCAN": 932.66, "RPBE": 932.68, "PBEsol": 932.69}, "shifts": [{"from": "the substrate's own line", "eV": {"r²SCAN": -0.15, "RPBE": -0.13, "PBEsol": -0.12}, "initial-state_part_in_r²SCAN_eV": 0.09, "final-state_part_in_r²SCAN_eV": -0.24}], "in_r²SCAN": {"bader_charge_without_and_with_the_hole_e": [0.17, 0.64], "correction_for_the_hole's_images_already_included_eV": 0.0}}, {"line": "Cu 2p3/2", "atom": "Cu10", "which_is": "surface Cu bonded to 9 Cu, and to O of the species", "atoms_like_it_with_itself": 1, "bond_lengths_ang": {"Cu": "2.46 to 2.64", "species O": [2.03]}, "height_over_the_clean_face's_outermost_heavy_atom_ang": 0.1, "binding_energy_eV": {"r²SCAN": 932.52, "RPBE": 932.53, "PBEsol": 932.55}, "shifts": [{"from": "the substrate's own line", "eV": {"r²SCAN": -0.28, "RPBE": -0.28, "PBEsol": -0.26}, "initial-state_part_in_r²SCAN_eV": -0.22, "final-state_part_in_r²SCAN_eV": -0.06}], "in_r²SCAN": {"bader_charge_without_and_with_the_hole_e": [0.2, 0.69], "correction_for_the_hole's_images_already_included_eV": 0.0}}], "agreement_of_the_functionals": {"shifts_whose_sign_they_agree_on": 10, "shifts_whose_sign_they_disagree_on": 0, "their_mean_span": "0.14 eV, or 6% of the shifts' mean size"}, "clean_face's_top_atoms'_binding_energies_in_r²SCAN_eV": ["Cu bonded to 9 Cu, 0.0 Å deep: 932.48", "Cu bonded to 12 Cu, 2.0 Å deep: 932.77"], "structure": {"about": "In Å, with z along the outward normal. The atoms with lines are numbered, and the rest of the species and the slab's nearest atoms follow.", "cell_ang": [[10.07, 0.0, 0.0], [-5.035, 8.721, 0.0], [0.0, 0.0, 21.0]], "atoms": ["Co1 0.00 0.00 0.00", "O2 -2.80 -0.43 -0.16", "N3 -1.80 0.23 -0.62", "C4 0.29 1.70 0.42", "O5 0.47 2.71 0.94", "C6 -0.49 -0.90 1.44", "Cu7 -0.99 -0.78 -2.14", "Cu8 0.34 1.51 -2.03", "Cu9 -2.25 1.50 -2.04", "Cu10 -3.58 -0.77 -2.01", "C 1.70 -0.61 0.18", "O 2.66 -0.93 0.75", "O -0.80 -1.45 2.39", "Cu 1.52 -0.73 -1.96", "Cu -0.98 -2.18 -4.13", "Cu -6.05 -0.73 -2.11", "Cu 1.54 3.66 -2.11", "Cu -4.79 -2.92 -2.10", "Cu -2.25 0.00 -4.11", "Cu 2.81 1.48 -2.11", "Cu 0.28 0.01 -4.11", "Cu 0.26 -2.92 -2.08", "Cu -3.51 3.65 -2.09", "Cu -3.48 2.17 -4.11", "Cu 1.53 2.18 -4.12", "Cu -0.99 3.66 -2.10", "Cu -0.97 2.17 -4.09", "Cu -4.75 0.00 -4.11", "Cu -3.50 -2.17 -4.10", "Cu -2.26 -2.95 -2.12", "Cu -4.79 1.48 -2.11", "Cu -2.26 5.81 -2.10", "Cu -3.50 6.56 -4.10", "Cu -6.02 -2.18 -4.13", "Cu -2.24 4.36 -4.13", "Cu -7.29 0.00 -4.11", "Cu 0.28 4.36 -4.13"]}, "run_times": ["the ground state of a slab in VASP, in PBEsol and then RPBE and then r²SCAN (73 atoms): 2,195 s on 16 vCPUs (Intel Xeon).", "a core hole of a slab in VASP, in PBEsol and then RPBE and then r²SCAN, 10 runs (73 atoms): 1,907 to 3,084 s each on 16 vCPUs (AMD EPYC, Intel Xeon)."]}